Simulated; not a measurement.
{"formula": "Al2GeO4F2", "space_group": "Pnma", "property": "point defect", "of": {"defect": "Ge on Al's site"}, "method": {"name": "r²SCAN supercell at one k-point, searched from several starting structures in PBEsol, relaxed in VASP, given its energies by single points in our DFT code, corrected for its size, and set against HSE06's band edges", "program": "VASP 6.6.1 for the supercells' structures, with our DFT code for their energies, our DFT code for the band edges and the permittivity, and pydefect 0.10.1 for the correction", "known_error": "This sort of defect wasn't checked systematically, but donors' levels deeper than 0.1 eV were 0.4 eV from measured ones on average, and anion vacancies' 0.6 eV; formation energies were 0.5 eV off for Schottky and Frenkel pairs, nearly all in halides, and a like calculation of neutral oxygen vacancies was 0.8 eV off. All those tests but the oxygen vacancies' had VASP's energies for the supercells, and not our DFT code's. The cells weren't relaxed again in our DFT code, which would usually change the energies only slightly. A capture's relaxation and emission peak are more sensitive to that."}, "notes": ["Charges from +1 to −1 were calculated, in a supercell of 72 atoms whose images lie 9.5 Å apart. There, at one mean-value k-point, away from Γ, VASP relaxed eleven defect structures with PBEsol, and then, with r²SCAN, the best at each charge that the defect held. A relaxation stops, often at its first step in the second functional, once it is predicted to gain under 4 meV more in the first or 8 meV in the second, and that gain is counted. One that runs out of steps may have up to 50 meV left. The size correction (after Kumagai and Oba) uses a static permittivity of 6.6 to 7.0 by axis.", "The remaining notes are on the crystal's structure and ground state.", "The gap in r²SCAN is typically 20 to 30% too narrow, by our tests."], "caution": "Some of these results are doubtful; see the notes after them.", "structure": {"cell": {"a": 8.988, "b": 8.529, "c": 4.758}, "sites": [["Al", "8d", 0.131, 0.082, 0.093], ["Ge", "4c", 0.4399, 0.25, 0.9003], ["O", "4c", 0.0345, 0.25, 0.2786], ["O", "4c", 0.2462, 0.25, 0.9563], ["O", "8d", 0.0088, 0.5838, 0.2063], ["F", "8d", 0.249, 0.5534, 0.8959]], "relaxed_in": "r²SCAN", "starting_structure": "a measured one from the Crystallography Open Database"}, "values": {"host_band_gap_eV": 6.47, "stable_charges": [1, -1], "transition_levels": [{"charges": "+1/-1", "above_valence_band_eV": 5.26, "below_conduction_band_eV": 1.21}], "formation_energy_with_fermi_level_at_valence_band_top_eV": {"+1": -2.92, "0": 2.51, "-1": 7.6}, "formation_energy_with_fermi_level_in_mid_gap_eV": 0.31, "growth_for_these_energies": {"favours_the_defect": "most", "chemical_potentials_from_elements_at_0_K_eV": {"Ge": 0.0, "Al": -4.59}, "in_equilibrium_with": ["elemental Ge", "solid AlF₃ from the Materials Project", "solid GeO₂ from the Materials Project"]}, "opposite_growth": {"chemical_potentials_from_elements_at_0_K_eV": {"Ge": -3.8, "Al": -6.62}, "in_equilibrium_with": ["O₂ gas at 1000 K and 1 bar", "solid AlF₃ from the Materials Project", "solid Al₂O₃ from the Materials Project"], "adds_to_formation_energy_eV": 1.77}, "capture_of_a_carrier": {"charge_before": -1, "captures": "hole", "zero_phonon_line_eV": 5.09, "relaxation_energy_eV": 1.7, "mean_phonon_energy_meV": 61, "huang_rhys_factor": 27.7, "classical_barrier_to_nonradiative_capture_eV": 1.69, "emission_peak_if_radiative_eV": 3.39, "emission_width_at_300_K_eV": 0.83}}, "ground_state": {"method": "r²SCAN", "program": "our DFT code", "energy_above_hull_meV_per_atom": 0, "magnetic_order": "none"}, "notes_on_the_results": {"notes": ["Aligned by the mean electrostatic potential, HSE06's valence-band top lies 0.92 eV below r²SCAN's, and its conduction-band bottom 0.30 eV above r²SCAN's, whose gap is 5.25 eV with the supercell's settings. Unless it is said below, a deep level stays put while those edges move, so its depth changes by that edge's shift.", "The formation energies and levels are from single points in our DFT code with r²SCAN, at the same k-point, on the structures that VASP relaxed: the perfect cell's and the defect's at charges of +1, 0 and −1. The elements' energies are our DFT code's too, as the chemical potentials are. The structures, the spins, the orbitals that decide which states count and the relaxation that follows a capture are VASP's. So are r²SCAN's own gap and band edges above, and the energy by which the perfect crystal traps a carrier, which therefore compares only roughly with the energies here.", "The level (+1/−1) takes more than one electron at once (negative U), and there the charge 0 lies 0.17 eV higher.", "At a charge of +1, it has 4 O at 1.87 Å and 2 F at 1.86 Å, where Al had 2 F at 1.82 Å and 4 O at 1.87 to 1.90 Å. At a charge of −1, it has 4 O at 2.10 to 2.18 Å and 2 F at 2.17 to 2.20 Å, where Al had 2 F at 1.82 Å and 4 O at 1.87 to 1.90 Å.", "At a charge of −1 the defect can capture a hole from the valence-band top, which frees 5.09 eV. The atoms then move, by 3.3 amu^½ Å in mass-weighted distance, and give 1.70 eV to phonons, so the emission peaks at 3.39 eV. Of that relaxation, 0.45 eV is the correction for the cell's size, mostly for the ions' polarisation beyond it. The motion and its forces are only those within the cell. By the forces that set off that motion, the phonons' mean energy is 61 meV, and so the Huang–Rhys factor is 28. That makes the band 0.76 eV wide at half its height in the cold, and 0.83 eV at 300 K. The two states' parabolas cross 1.7 eV up, which is the classical barrier to capture without light. Any error in HSE06's gap passes into these energies. This capture is at the level (0/−1), 5.09 eV above the valence-band top and 1.37 eV below the conduction-band bottom. That isn't among the levels above, since the state at a charge of 0 misses being stable by 0.17 eV where it comes nearest. In that state, with one unpaired electron and 43% of the atoms' spin on one Ge, it has 4 O at 1.96 to 2.00 Å and 2 F at 2.01 Å, where Al had 2 F at 1.82 Å and 4 O at 1.87 to 1.90 Å. Stiff modes rule the phonons' mean energy, so the Huang–Rhys factor is a lower bound. The hole is taken from its band's edge, though by this method it first traps itself in this crystal, by 0.92 eV, which would lower the zero-phonon line by as much. In our tests in GaN, this method's emission peaks were 0.15 to 0.9 eV too low.", "F₂ and O₂ are taken as no richer than at 1000 K and 1 bar, and all else is at 0 K. With the Fermi level less than 2.92 eV above the valence-band top its energy is below zero, so it would form until it had pushed the Fermi level back.", "Only the nearest neighbours are listed, so longer bonds may be left out. HSE06 often makes so wide a gap too narrow, by a few tenths of an eV or, in the widest, by over 2 eV, so levels may lie further from one edge or both than is given, and one just inside the true gap may be missed. The edges' error also passes into the formation energies of charged states, and of those with a shallow or localised carrier."]}, "run_times": {"this_property": ["Our DFT code, r²SCAN single point (36 atoms, 24 k-points): 13 s on 4 vCPUs (AMD EPYC).", "Our DFT code, HSE06 single point (36 atoms, 16 k-points): 64 s on 16 vCPUs (AMD EPYC).", "Our DFT code, r²SCAN single point with band energies (36 atoms, 54 k-points, bands at 4 k-points): 11 s on 16 vCPUs (AMD EPYC).", "Our DFT code, r²SCAN DFPT Γ-point phonons, permittivity and Born charges with their ground state (36 atoms, 24 k-points, further k-points of its own for the field's response): 81 s on 16 vCPUs (AMD EPYC).", "pydefect, finite-size charge corrections, 11 runs: 2 s each on 4 vCPUs (AMD EPYC), summing to 22 s.", "Our DFT code, r²SCAN single point, 4 runs (72 atoms, 1 k-point): from 25 s (charged cell) to 52 s (spin-polarised) on 4 vCPUs (Intel Xeon), summing to 2.7 min.", "Its runs, timed or not, include those on the perfect crystal, and any on an element, but not those behind its hull of competing phases."]}}